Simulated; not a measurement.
{"series": "C (between the sites) paired with another guest in Cu", "what_changes": "the other guest", "about": "These values are gathered from the members' own records, and the series may have further members that aren't given here. A pair of members is compared in the methods that have both. The methods disagree on it if two put it in opposite orders, each by more than any stated margin, and it's otherwise too close to tell if one is within that margin. Signs are counted likewise. A percentage is null where the mean size is within the margin. Agreement between methods doesn't show that they're right.", "quantities": [{"quantity": "the greatest binding energy among the forms calculated, positive where the two attract, in eV", "methods_and_checks": ["Plane-wave PAW DFT in VASP 6.6.1, at 0 K and with no zero-point energy, in one periodic supercell of the ideal crystal. The learned potential PET-MAD proposed starts, and r²SCAN relaxed them. PBEsol and RPBE are single points on those structures, scaled to each one's own volume, and might themselves prefer others. All three share r²SCAN's corrections for a denser k-mesh and for elastic images. Against five measured pairs of substitutional metals in Cu and Ag, r²SCAN's mean error is 0.03 eV (29%), and it missed our mark on their differences, so close members may be out of order. It binds six measured pairs with interstitial guests in Nb and Ta 8 to 80% too weakly, which met our mark for two interstitials, and missed it for an interstitial with a substitutional guest. Compounds haven't been checked. In three tests in Al and Cu, a larger cell moved r²SCAN's values by 0.001 to 0.08 eV (2 to 60%)."], "members": [{"member": "Ag (in place of Cu)", "note": "r²SCAN's are 3.06 Å apart.", "r²SCAN": 0.09, "PBEsol": 0.081, "RPBE": 0.07}, {"member": "Al (in place of Cu)", "note": "r²SCAN's are 4.04 Å apart. Its own record lists doubts.", "r²SCAN": 0.012, "PBEsol": 0.007, "RPBE": 0.024}, {"member": "B (between the sites)", "note": "r²SCAN's are 1.56 Å apart. Its own record lists doubts.", "r²SCAN": 0.306, "PBEsol": 0.298, "RPBE": 0.33}, {"member": "C (between the sites)", "note": "r²SCAN's are 3.79 Å apart. Its own record lists doubts.", "r²SCAN": 0.137, "PBEsol": 0.119, "RPBE": 0.125}, {"member": "Cl (in place of Cu)", "note": "r²SCAN's are 3.38 Å apart. Its own record lists doubts.", "r²SCAN": 0.23, "PBEsol": 0.184, "RPBE": 0.183}, {"member": "Co (in place of Cu)", "note": "r²SCAN's are 1.77 Å apart. Its own record lists doubts.", "r²SCAN": 0.554, "PBEsol": 1.001, "RPBE": 0.882}, {"member": "F (in place of Cu)", "note": "r²SCAN's are 3.44 Å apart.", "r²SCAN": 0.24, "PBEsol": 0.209, "RPBE": 0.193}, {"member": "H (between the sites)", "note": "r²SCAN's are 4.38 Å apart.", "r²SCAN": 0.007, "PBEsol": 0.007, "RPBE": 0.01}, {"member": "Ir (in place of Cu)", "note": "r²SCAN's are 1.89 Å apart. Its own record lists doubts.", "r²SCAN": 0.494, "PBEsol": 0.496, "RPBE": 0.562}, {"member": "Mg (in place of Cu)", "note": "r²SCAN's are 3.03 Å apart. Its own record lists doubts.", "r²SCAN": 0.139, "PBEsol": 0.143, "RPBE": 0.117}, {"member": "Mn (in place of Cu)", "note": "r²SCAN's are 1.86 Å apart.", "r²SCAN": 0.386, "PBEsol": 0.713, "RPBE": 0.55}, {"member": "Mo (in place of Cu)", "note": "r²SCAN's are 1.88 Å apart.", "r²SCAN": 1.282, "PBEsol": 1.23, "RPBE": 1.344}, {"member": "N (between the sites)", "note": "r²SCAN's are 3.75 Å apart. Its own record lists doubts.", "r²SCAN": 0.141, "PBEsol": 0.122, "RPBE": 0.13}, {"member": "Ni (in place of Cu)", "note": "r²SCAN's are 1.78 Å apart. Its own record lists doubts.", "r²SCAN": 0.527, "PBEsol": 0.508, "RPBE": 0.489}, {"member": "O (between the sites)", "note": "r²SCAN's are 3.75 Å apart. Its own record lists doubts.", "r²SCAN": 0.117, "PBEsol": 0.1, "RPBE": 0.114}, {"member": "P (in place of Cu)", "note": "r²SCAN's are 1.75 Å apart. Its own record lists doubts.", "r²SCAN": 0.304, "PBEsol": 0.271, "RPBE": 0.334}, {"member": "Rh (in place of Cu)", "note": "r²SCAN's are 1.87 Å apart. Its own record lists doubts.", "r²SCAN": 0.514, "PBEsol": 0.534, "RPBE": 0.553}, {"member": "Ru (in place of Cu)", "note": "r²SCAN's are 1.84 Å apart. Its own record lists doubts.", "r²SCAN": 1.031, "PBEsol": 1.007, "RPBE": 1.059}, {"member": "S (in place of Cu)", "note": "r²SCAN's are 3.43 Å apart. Its own record lists doubts.", "r²SCAN": 0.095, "PBEsol": 0.065, "RPBE": 0.11}, {"member": "Si (in place of Cu)", "note": "r²SCAN's are 1.84 Å apart.", "r²SCAN": 0.081, "PBEsol": 0.066, "RPBE": 0.181}, {"member": "Ta (in place of Cu)", "note": "r²SCAN's are 1.98 Å apart.", "r²SCAN": 0.912, "PBEsol": 0.833, "RPBE": 0.978}, {"member": "Ti (in place of Cu)", "note": "r²SCAN's are 1.93 Å apart.", "r²SCAN": 0.839, "PBEsol": 0.773, "RPBE": 0.866}, {"member": "V (in place of Cu)", "note": "r²SCAN's are 1.83 Å apart.", "r²SCAN": 0.994, "PBEsol": 1.157, "RPBE": 1.068}, {"member": "W (in place of Cu)", "note": "r²SCAN's are 1.90 Å apart.", "r²SCAN": 1.232, "PBEsol": 1.163, "RPBE": 1.3}, {"member": "Zn (in place of Cu)", "note": "r²SCAN's are 4.02 Å apart.", "r²SCAN": 0.006, "PBEsol": 0.009, "RPBE": 0.012}, {"member": "Zr (in place of Cu)", "note": "r²SCAN's are 2.10 Å apart.", "r²SCAN": 0.506, "PBEsol": 0.449, "RPBE": 0.589}], "agreement": {"margin": 0.02, "all methods": {"on_each_member's_sign": {"agree": 23, "disagree": 0, "too_close_to_tell": 3}, "on_each_pair's_order": {"agree": 285, "disagree": 15, "too_close_to_tell": 25}}, "PBEsol against r²SCAN": {"on_each_member's_sign": {"agree": 23, "disagree": 0, "too_close_to_tell": 3}, "on_each_pair's_order": {"agree": 298, "disagree": 7, "too_close_to_tell": 20}, "mean_difference": 0.0142, "mean_absolute_difference_as_percent_of_the_mean_size": 14.0, "mean_absolute_difference_in_changes_between_members_as_percent_of_their_mean_size": 22.2}, "RPBE against r²SCAN": {"on_each_member's_sign": {"agree": 23, "disagree": 0, "too_close_to_tell": 3}, "on_each_pair's_order": {"agree": 290, "disagree": 7, "too_close_to_tell": 28}, "mean_difference": 0.0383, "mean_absolute_difference_as_percent_of_the_mean_size": 12.5, "mean_absolute_difference_in_changes_between_members_as_percent_of_their_mean_size": 17.4}}}, {"quantity": "the binding energy of the closest form calculated (r²SCAN's lowest of any within 0.15 Å of the least distance), positive where the two attract, in eV", "methods_and_checks": ["Plane-wave PAW DFT in VASP 6.6.1, at 0 K and with no zero-point energy, in one periodic supercell of the ideal crystal. The learned potential PET-MAD proposed starts, and r²SCAN relaxed them. PBEsol and RPBE are single points on those structures, scaled to each one's own volume, and might themselves prefer others. All three share r²SCAN's corrections for a denser k-mesh and for elastic images. Against five measured pairs of substitutional metals in Cu and Ag, r²SCAN's mean error is 0.03 eV (29%), and it missed our mark on their differences, so close members may be out of order. It binds six measured pairs with interstitial guests in Nb and Ta 8 to 80% too weakly, which met our mark for two interstitials, and missed it for an interstitial with a substitutional guest. Compounds haven't been checked. In three tests in Al and Cu, a larger cell moved r²SCAN's values by 0.001 to 0.08 eV (2 to 60%)."], "members": [{"member": "Ag (in place of Cu)", "note": "r²SCAN's are 2.16 Å apart.", "r²SCAN": -0.456, "PBEsol": -0.446, "RPBE": -0.398}, {"member": "Al (in place of Cu)", "note": "r²SCAN's are 1.98 Å apart. Its own record lists doubts.", "r²SCAN": -0.042, "PBEsol": -0.066, "RPBE": 0.024}, {"member": "B (between the sites)", "note": "r²SCAN's are 1.56 Å apart. Its own record lists doubts.", "r²SCAN": 0.306, "PBEsol": 0.298, "RPBE": 0.33}, {"member": "C (between the sites)", "note": "r²SCAN's are 1.34 Å apart. Its own record lists doubts.", "r²SCAN": -0.197, "PBEsol": -0.311, "RPBE": 0.026}, {"member": "Cl (in place of Cu)", "note": "r²SCAN's are 2.74 Å apart. Its own record lists doubts.", "r²SCAN": -0.288, "PBEsol": -0.364, "RPBE": -0.296}, {"member": "Co (in place of Cu)", "note": "r²SCAN's are 1.77 Å apart. Its own record lists doubts.", "r²SCAN": 0.554, "PBEsol": 1.001, "RPBE": 0.882}, {"member": "F (in place of Cu)", "note": "r²SCAN's are 2.61 Å apart.", "r²SCAN": 0.071, "PBEsol": -0.001, "RPBE": -0.022}, {"member": "H (between the sites)", "note": "r²SCAN's are 2.73 Å apart.", "r²SCAN": -0.048, "PBEsol": -0.056, "RPBE": -0.04}, {"member": "Ir (in place of Cu)", "note": "r²SCAN's are 1.89 Å apart. Its own record lists doubts.", "r²SCAN": 0.494, "PBEsol": 0.496, "RPBE": 0.562}, {"member": "Mg (in place of Cu)", "note": "r²SCAN's are 2.12 Å apart. Its own record lists doubts.", "r²SCAN": -0.031, "PBEsol": -0.086, "RPBE": -0.023}, {"member": "Mn (in place of Cu)", "note": "r²SCAN's are 1.86 Å apart.", "r²SCAN": 0.386, "PBEsol": 0.713, "RPBE": 0.55}, {"member": "Mo (in place of Cu)", "note": "r²SCAN's are 1.88 Å apart.", "r²SCAN": 1.282, "PBEsol": 1.23, "RPBE": 1.344}, {"member": "N (between the sites)", "note": "r²SCAN's are 2.81 Å apart. Its own record lists doubts.", "r²SCAN": -0.327, "PBEsol": -0.344, "RPBE": -0.307}, {"member": "Ni (in place of Cu)", "note": "r²SCAN's are 1.78 Å apart. Its own record lists doubts.", "r²SCAN": 0.527, "PBEsol": 0.508, "RPBE": 0.489}, {"member": "O (between the sites)", "note": "r²SCAN's are 2.75 Å apart. Its own record lists doubts.", "r²SCAN": -0.111, "PBEsol": -0.131, "RPBE": -0.112}, {"member": "P (in place of Cu)", "note": "r²SCAN's are 1.75 Å apart. Its own record lists doubts.", "r²SCAN": 0.304, "PBEsol": 0.271, "RPBE": 0.334}, {"member": "Rh (in place of Cu)", "note": "r²SCAN's are 1.87 Å apart. Its own record lists doubts.", "r²SCAN": 0.514, "PBEsol": 0.534, "RPBE": 0.553}, {"member": "Ru (in place of Cu)", "note": "r²SCAN's are 1.84 Å apart. Its own record lists doubts.", "r²SCAN": 1.031, "PBEsol": 1.007, "RPBE": 1.059}, {"member": "S (in place of Cu)", "note": "r²SCAN's are 1.75 Å apart. Its own record lists doubts.", "r²SCAN": 0.005, "PBEsol": 0.033, "RPBE": -0.025}, {"member": "Si (in place of Cu)", "note": "r²SCAN's are 1.84 Å apart.", "r²SCAN": 0.081, "PBEsol": 0.066, "RPBE": 0.181}, {"member": "Ta (in place of Cu)", "note": "r²SCAN's are 1.98 Å apart.", "r²SCAN": 0.912, "PBEsol": 0.833, "RPBE": 0.978}, {"member": "Ti (in place of Cu)", "note": "r²SCAN's are 1.93 Å apart.", "r²SCAN": 0.839, "PBEsol": 0.773, "RPBE": 0.866}, {"member": "V (in place of Cu)", "note": "r²SCAN's are 1.83 Å apart.", "r²SCAN": 0.994, "PBEsol": 1.157, "RPBE": 1.068}, {"member": "W (in place of Cu)", "note": "r²SCAN's are 1.90 Å apart.", "r²SCAN": 1.232, "PBEsol": 1.163, "RPBE": 1.3}, {"member": "Zn (in place of Cu)", "note": "r²SCAN's are 2.03 Å apart.", "r²SCAN": -0.253, "PBEsol": -0.27, "RPBE": -0.213}, {"member": "Zr (in place of Cu)", "note": "r²SCAN's are 2.10 Å apart.", "r²SCAN": 0.506, "PBEsol": 0.449, "RPBE": 0.589}], "agreement": {"margin": 0.02, "all methods": {"on_each_member's_sign": {"agree": 22, "disagree": 4}, "on_each_pair's_order": {"agree": 290, "disagree": 20, "too_close_to_tell": 15}}, "PBEsol against r²SCAN": {"on_each_member's_sign": {"agree": 24, "disagree": 0, "too_close_to_tell": 2}, "on_each_pair's_order": {"agree": 303, "disagree": 9, "too_close_to_tell": 13}, "mean_difference": 0.00662, "mean_absolute_difference_as_percent_of_the_mean_size": 15.5, "mean_absolute_difference_in_changes_between_members_as_percent_of_their_mean_size": 18.4}, "RPBE against r²SCAN": {"on_each_member's_sign": {"agree": 22, "disagree": 3, "too_close_to_tell": 1}, "on_each_pair's_order": {"agree": 295, "disagree": 10, "too_close_to_tell": 20}, "mean_difference": 0.0544, "mean_absolute_difference_as_percent_of_the_mean_size": 14.9, "mean_absolute_difference_in_changes_between_members_as_percent_of_their_mean_size": 14.4}}}]}